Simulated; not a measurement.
{"formula": "NaAg3Cl4", "space_group": "I-42m", "property": "band gap", "method": {"name": "HSE06, without phonons or spin–orbit coupling, but for the values that name the coupling", "program": "dft", "known_error": "In our tests on 80 compounds of Cu or Ag, HSE06 missed the measured gap by 0.35 eV on average, and was usually too narrow."}, "notes": ["Coordinates of k are in the reciprocal axes of the conventional cell."], "caution": "The crystal's structure or ground state is in some doubt; see the notes after the results.", "structure": {"cell": {"a": 6.923, "c": 7.495}, "sites": [["Na", "2a", 0, 0, 0], ["Ag", "2b", 0, 0, 0.5], ["Ag", "4d", 0, 0.5, 0.25], ["Cl", "8i", 0.2449, 0.2449, 0.3676]], "relaxed_in": "r²SCAN+rVV10", "starting_structure": "a calculated one from the Alexandria database"}, "values": {"band_gap_eV": 2.79, "gap_type": "indirect", "valence_top_at": "zone-boundary point k = (0, 0, 1)", "conduction_bottom_at": "Γ", "least_direct_gap_eV": 3.17, "least_direct_gap_at": "Γ", "band_gap_with_spin_orbit_eV": 2.77}, "ground_state": {"method": "r²SCAN+rVV10", "program": "dft", "energy_above_hull_meV_per_atom": 72, "band_gap_eV": 1.82, "magnetic_order": "none"}, "notes_on_the_results": {"notes": ["The gap with spin–orbit coupling is HSE06's, less the 0.02 eV that the coupling takes from the gap in r²SCAN on this structure.", "The remaining notes are on the crystal's structure and ground state.", "The crystal's relaxation moved far from the starting structure."]}, "run_times": {"this_property": ["HSE06 single point with band energies (8 atoms, 75 k-points, bands at 2 k-points): 40 s on 16 vCPUs (Intel Xeon).", "r²SCAN single point, 2 runs (8 atoms): 4 s (75 k-points) and 6 s (6×6×6 k-mesh) on 4 vCPUs (AMD EPYC).", "r²SCAN single point with band energies, 2 runs (8 atoms, 75 k-points): 5 s (bands at 12 k-points) and 7 s (bands at 59 k-points) on 4 vCPUs (AMD EPYC).", "r²SCAN+SOC single point with band energies (8 atoms, 75 k-points, with a search for the band edges over many further k-points): 36 s on 16 vCPUs (Intel Xeon).", "Together these used 22 vCPU-minutes.", "Of these, the runs added for a study of the band edges with spin–orbit coupling (methods run: r²SCAN, r²SCAN+SOC) used 11 vCPU-minutes.", "A calculation may also rest on runs that weren't added for it."]}}